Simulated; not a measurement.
{"formula": "LaSnTe3", "space_group": "C2/m", "property": "refractive index and optical absorption", "method": {"name": "r²SCAN+rVV10 by independent particles, moved to HSE06's gap, without excitons, local fields, phonons or spin–orbit coupling", "program": "dft", "known_error": "In our tests on 54 crystals with direct gaps over 1.2 eV, it missed the refractive index measured below the gap by 3% on average, while Abbe numbers were about a quarter too high, and absorption near the edge was often only half the measured."}, "notes": ["Coordinates of k are in the reciprocal axes of the conventional cell."], "caution": "The crystal's structure or ground state is in some doubt; see the notes after the results.", "values": {"refractive_index_at_long_wavelengths": 3.59, "electronic_permittivity": 12.9, "refractive_index_at_589_nm": 4.52, "refractive_index_at_589_nm_by_polarisation": {"at 16° from a": 4.21, "along b": 4.21, "at 31° from c": 5.22}, "birefringence_at_long_wavelengths": 0.728, "birefringence_at_589_nm": 1.016, "abbe_number": null, "onset_of_direct_absorption_at_1_per_μm_eV": 1.11, "onset_above_band_gap_eV": 0.74, "onset_of_direct_absorption_at_10_per_μm_eV": 1.83, "direct_absorption_at_589_nm_per_μm": 27, "efficiency_of_an_ideal_solar_cell_0.5_μm_thick_by_direct_absorption_percent": 6.0}, "structure": {"cell": {"a": 18.553, "b": 4.657, "c": 8.512, "beta": 105.06}, "sites": [["La", "4i", 0.2213, 0, 0.2481], ["Sn", "4i", 0.4577, 0, 0.2993], ["Te", "4i", 0.0336, 0, 0.1686], ["Te", "4i", 0.1611, 0, 0.5731], ["Te", "4i", 0.3375, 0, 0.0135]], "relaxed_in": "r²SCAN+rVV10", "starting_structure": "a calculated one from the Alexandria database"}, "ground_state": {"method": "r²SCAN+rVV10", "program": "dft", "energy_above_hull_meV_per_atom": 111, "magnetic_order": "none"}, "notes_on_the_results": {"notes": ["Every transition is moved up by 0.24 eV, which makes the least direct gap 0.52 eV, as in HSE06. The band gap in HSE06 is 0.37 eV, and without phonons nothing is absorbed between the two.", "The transition across r²SCAN+rVV10's least direct gap, at the zone-boundary point k = (0, 0, 0.5), is weak: its Kane energy 2|p|²/m is 0.25 eV, as a mean over polarisations. The first transition at that point whose mean Kane energy is 1 eV or more lies 1.37 eV higher.", "Direct absorption that is under 1 per μm, but can still matter in a thick piece, begins at the least direct gap of 0.52 eV.", "Some polarisation reaches 1 per μm at 0.55 eV, and at 1.55 eV all of them do, a spread of 1.01 eV. The first polarisation lies at 49° from c and the last along b, 90° apart.", "Up to 8 eV, the mean ε₂, smoothed by 0.1 eV, has peaks of 19 at 2.7 eV and 17 at 3.4 eV.", "Light of 589 nm lies above the direct gap, so the index there is the real part of a complex one, which we haven't tested and which can change fast with the wavelength. The mean index doesn't rise from 656 nm to 486, where it is 4.60 and 4.44, so it has no Abbe number.", "Sunlight (AM1.5G) offers 67.3 mA/cm² above the band gap of 0.37 eV, of which a film 500 nm thick on a mirror, with no reflection at its front, absorbs 51.3 by direct transitions. With only the radiative loss of a perfect absorber with that gap, a film's efficiency would be 6.0%.", "Local fields, which are strong in a molecule or a molecular ion, would lower the index most along its bonds, and can halve the birefringence. If p, d or f levels of Te form a band edge, spin–orbit coupling mixes them, which can brighten a weak or forbidden transition, though not one that parity forbids, and can shrink the spread between polarisations. r²SCAN+rVV10 misplaces the f levels of La, so the transitions from or to them are unreliable.", "Spin–orbit coupling, which is left out, narrows the band gap by 0.06 eV, but hardly changes the least direct one.", "The onsets share the error of HSE06's gap. In our tests on 27 semiconductors to which it gave under 1 eV, HSE06 missed the measured gap by 0.2 eV on average.", "The remaining notes are on the crystal's structure and ground state.", "In r²SCAN+rVV10, a gap as narrow as this crystal's is often half the real one, or less."]}, "run_times": {"this_property": ["HSE06 single point with band energies, 2 runs (10 atoms, 48 k-points): 27 s (bands at 5 k-points) and 32 s (bands at 3 k-points) on 16 vCPUs (AMD EPYC).", "r²SCAN+rVV10 single point with independent-particle optics (10 atoms, 96 k-points, 158 bands, k·p interpolation between the k-points): 1.7 min on 4 vCPUs (AMD EPYC).", "r²SCAN+rVV10 single point with independent-particle optics (10 atoms, 96 k-points, 1 k-point for the optics, 38 empty bands): 43 s on 4 vCPUs (AMD EPYC).", "Together these used 25 vCPU-minutes."]}}